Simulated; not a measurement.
{"formula": "ZnSb", "space_group": "Pbca", "property": "sound speeds, the Debye temperature, and rough estimates of the thermal conductivity", "method": {"name": "Christoffel's equation for sound, starting from the crystal as relaxed in BLYP", "program": "dft", "run_in": "BLYP", "by_quantity": ["Debye temperature, longitudinal speed of sound, transverse speed of sound: BLYP, from the elastic constants"], "in_general": "The elastic constants, from strained cells in the ground state's own method, give the speeds and the Debye temperature. Cahill's model gives the conductivity of a glass, and Slack's formula a rough one for the crystal, with no scattering calculated and the anharmonicity guessed from Poisson's ratio. In our test on 51 measured crystals, with r²SCAN's elastic constants, Slack's was typically off by a factor of 2.6, either way. The ground state's own program gives the stresses. Our own scripts fit the elastic constants to them, and apply the published formulas."}, "values": {"longitudinal_sound_speed_of_a_polycrystal_in_km/s": 3.43, "shear_sound_speed_of_a_polycrystal_in_km/s": 2.04, "Debye_mean_of_the_sound_speeds_in_km/s": 2.25, "highest_sound_speed_in_any_direction_in_km/s": 3.64, "lowest_sound_speed_in_any_direction_in_km/s": 1.79, "acoustic_impedance_of_a_polycrystal_in_MRayl": 19.4, "Debye_temperature_from_the_elastic_constants_in_K": 222, "least_lattice_thermal_conductivity_at_300_K_by_Cahill's_model_in_W/(m_K)": 0.44, "lattice_thermal_conductivity_at_300_K_by_Slack's_formula_in_W/(m_K)": 2.7}, "structure": {"cell": {"a": 6.527, "b": 7.986, "c": 8.435}, "sites": [["Zn", "8c", 0.0401, 0.1074, 0.127], ["Sb", "8c", 0.1386, 0.5812, 0.8921]], "relaxed_in": "BLYP", "starting_structure": "a measured one from the Crystallography Open Database"}, "notes_on_the_results": {"notes": ["Sound, from the elastic constants by the DFT code's BLYP: in a polycrystal 3.43 km/s lengthwise and 2.04 in shear, from a bulk modulus of 35.2 GPa, a shear modulus of 23.5 GPa and a density of 5.65 g/cm³. Its acoustic impedance is 19.4 MRayl.", "The three waves' speeds in km/s are 3.14, 2.36 and 2.08 along a; 3.64, 2.08 and 1.85 along b; 3.39, 2.36 and 1.85 along c. Over all directions they range from 1.79 to 3.64.", "Debye temperature: 222 K, from a mean speed of 2.25 km/s, which is over the single crystal's directions and weights the slowest waves most.", "Cahill's model gives 0.44 W/(m K) at 300 K for the conductivity that its lattice would have as a glass, which is roughly the least that it could have.", "Slack's formula gives 2.7 W/(m K) at 300 K, for 16 atoms in the primitive cell and a Grüneisen parameter of 1.39, which is only guessed from Poisson's ratio, 0.23. No scattering of phonons was calculated."]}, "run_times": {"this_calculation": ["BLYP relaxation in a fixed cell for the elastic constants, 6 runs (16 atoms, 792 k-points): from 1.8 min (4 steps) to 5.0 min (5 steps) on 16 vCPUs (AMD EPYC), summing to 18 min."]}}